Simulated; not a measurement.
{"formula": "Pd8Cu2Se", "space_group": "Immm", "property": "band gap", "method": {"name": "HSE06, without phonons or spin–orbit coupling", "program": "dft", "known_error": "In our tests HSE06 closed several narrow gaps, of up to 0.3 eV, and an optical one of 0.75 eV. A zero can also be false where the real crystal has a lower symmetry."}, "notes": ["The calculation keeps the crystal's symmetry, so it could miss a gap that needs orbitals or charges to order, or atoms to pair."], "structure": {"cell": {"a": 4.448, "b": 5.598, "c": 13.264}, "sites": [["Pd", "4g", 0, 0.2588, 0], ["Pd", "4i", 0, 0, 0.1836], ["Pd", "8l", 0, 0.24, 0.3555], ["Cu", "4j", 0.5, 0, 0.3177], ["Se", "2b", 0, 0.5, 0.5]], "relaxed_in": "r²SCAN", "starting_structure": "a calculated one from the Alexandria database"}, "values": {"band_gap_eV": 0.0}, "ground_state": {"method": "r²SCAN", "program": "dft", "energy_above_hull_meV_per_atom": 59, "band_gap_eV": 0.0, "magnetic_order": "none"}, "notes_on_the_results": {"notes": ["The remaining notes are on the crystal's structure and ground state.", "The crystal's relaxation began in space group C2/m with 11 atoms in the primitive cell, and ended within 0.03 Å of the higher symmetry of space group Immm."]}, "run_times": {"this_property": ["HSE06 single point with band energies (11 atoms, 100 k-points, bands at 11 k-points): 87 s on 16 vCPUs (Intel Xeon).", "HSE06 single point (11 atoms, 100 k-points): 42 s on 16 vCPUs (Intel Xeon).", "Together these used 34 vCPU-minutes."]}}